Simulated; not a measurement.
{"property": "adsorption energy", "adsorbate": "Hf(NMe2)4", "adsorbate_name": "tetrakis(dimethylamido)hafnium", "adsorbate_formula": "C8H24HfN4", "surface": "bare Re(0001)", "series": ["Adsorption of Hf(NMe2)4 on the close-packed faces of bare metals, changing the metal"], "definition": "The energy of the slab with one adsorbate, less those of the relaxed clean slab and the free adsorbate, so that a negative one means binding. It has no zero-point, thermal or spin–orbit term.", "method": "Plane-wave PAW DFT, with a dipole correction and Gaussian smearing of 0.2 eV, extrapolated to none. r²SCAN+rVV10 relaxed the slabs at a cutoff of 570 eV with a shifted 2×2 mesh, and their energies are single points with a Γ-centred 3×3 mesh. rev-vdW-DF2 and vdW-DF2 each relaxed the lowest structure and its references again, with no search of its own (so a looser form may be lower in it) and with the slab scaled to its own lattice, at 510 eV (570 for vdW-DF2). The free adsorbate is in a box, at Γ with 0.01 eV of smearing, relaxed from a conformer that the learned potential OrbMol chose. The DFT code's cutoffs are the middle of a smooth edge, and its single points have its search for lower electronic states. The slab's runs have no spin.", "slab": "The slab was cut from the bulk crystal, with 4 atomic layers. The lowest 2 are held at the bulk's places. Its cell has 64 Re, and one adsorbate on one side, which is 0.95 per nm².", "search": "The learned potential PET-MAD with D3 and another learned potential proposed poses from 240 starts and 48 further moves. DFT took a few steps in 5 trials, and went on to relax 3. The search was for the whole molecule, and didn't look for its reactions, whose products may lie much lower. Starts were put in contact, so a barrier may lie between the gas and a structure here.", "known_errors": "Against 16 measured energies of NH₃ and small organic molecules on Cu, Ag, Au and Pt, r²SCAN+rVV10 failed our check. It missed them by 0.22 eV on average (31% of their mean), always binding too strongly, and changes between like cases by 0.22 eV (42%). The other methods' errors in the energies were 11% in rev-vdW-DF2, 34% in vdW-DF2 and 55% in RPBE (4 cases). None of those adsorbates had Hf. Against the RPA on its own structures, on Cu, Ru, Mo and TiN, r²SCAN+rVV10 bound molecules more strongly by 0.42 eV on average (44%, in 38 cases), and atoms and radicals by 0.45 eV (12%, in 17). rev-vdW-DF2 did so by 21% and 13%. In 70 random cases, two searches that were at least as thorough as this one differed by over 0.05 eV in five (by up to 1.2 eV, or about 50%), and in a sixth only one of them found a minimum with the molecule whole. So a lower structure is missed in a few per cent or more. In 25 cases, 1.3 to 2 times the area moved the energy by 0.02 eV on average (1%), and 0.19 at most. On ten metallic faces two more held layers moved CO's and O's energies by 0.06 eV on average (2%), and by 0.13 at most.", "adsorption_energy_eV": {"r²SCAN+rVV10": -3.95, "rev-vdW-DF2": -3.33, "vdW-DF2": -1.67}, "agreement": "The 3 functionals agree on the sign. They span 2.28 eV, or 58% of r²SCAN+rVV10's value.", "log10_of_the_desorption_rate_per_s": {"about": "Only an estimate, which takes the binding energy for the barrier. Its prefactor of 1e16 per second is assumed, and could be off by two or three powers of ten. Each 0.1 eV of error in the energy is about another, and r²SCAN+rVV10 mostly binds too strongly, so the true rate is probably higher, and may lie outside the range. A reaction may come first.", "150 °C": {"r²SCAN+rVV10": -31, "range_over_the_functionals": [-31, -4]}, "300 °C": {"r²SCAN+rVV10": -19, "range_over_the_functionals": [-19, 1]}}, "in_r²SCAN+rVV10": {"geometry": {"about": "A bond here is a distance within 0.4 Å of the sum of two covalent radii, or 0.3 Å with H.", "binding": "3 of its N are each bonded to 1 Re of the surface.", "bonds_to_the_surface": {"adsorbate N (which had bonds to 2 C and 1 Hf) to surface Re": {"ang": [2.31, 2.31, 2.33], "bond_index_ICOBI": [0.32, 0.32, 0.3]}}, "height_of_its_lowest_N_over_the_outermost_Re_ang": 2.39, "its_most_changed_bonds_free_and_adsorbed_ang": {"Hf–N": [[2.034, 2.131], [2.034, 2.126], [2.035, 2.127], [2.034, 2.086]], "C–H": [[1.1, 1.116], [1.1, 1.116], [1.101, 1.115], [1.101, 1.115]], "C–N": [[1.445, 1.46], [1.445, 1.46], [1.449, 1.464], [1.445, 1.46]]}, "largest_move_in_the_slab_but_for_H_ang": {"Re": 0.15}, "shortest_distance_to_its_periodic_images_ang": 3.08}, "parts_of_the_energy_eV": {"straining_the_slab": 0.42, "straining_the_adsorbate": 1.22, "between_its_periodic_images_without_the_slab": -0.05, "joining_the_two_in_those_shapes": -5.54}, "rVV10's_term_within_the_whole_eV": -1.56, "bader_charges_e": {"net_on_the_adsorbate's_atoms": -0.14, "at_its_closest_bonds_before_and_after": {"adsorbate N (which had bonds to 2 C and 1 Hf)": [-1.27, -1.23], "surface Re": [-0.08, 0.01]}}, "dipole_of_the_free_adsorbate_debye": 0.01, "work_function_clean_and_covered_eV": [5.11, 3.3], "d_band_centre_of_the_clean_site_from_the_fermi_level_eV": {"Re": -0.39}, "other_relaxed_structures": [{"binding": "3 of its N are each bonded to 1 Re of the surface.", "closest_bonds": ["adsorbate N (which had bonds to 2 C and 1 Hf) to surface Re, 2.30 Å", "adsorbate N (which had bonds to 2 C and 1 Hf) to surface Re, 2.30 Å"], "energy_from_the_same_zero_eV": -3.83}, {"binding": "Its Hf is bonded to 2 Re of the surface; 2 of its N are each bonded to 1 Re of the surface.", "closest_bonds": ["adsorbate Hf (which had bonds to 4 N) to surface Re, 2.99 Å", "adsorbate Hf (which had bonds to 4 N) to surface Re, 3.00 Å"], "energy_from_the_same_zero_eV": -3.26}], "structure": {"about": "In Å, from the slab's nearest atom, with z along the outward normal.", "cell_ang": [[11.006, 0.0, 0.0], [-5.503, 9.532, 0.0], [0.0, 0.0, 31.0]], "adsorbate": ["Hf -0.02 1.67 2.49", "C -3.11 2.10 2.69", "N -1.86 2.73 2.29", "C -1.94 4.13 2.69", "H -3.30 2.23 3.76", "H -3.98 2.58 2.17", "H -3.14 1.04 2.45", "H -2.79 4.64 2.17", "H -1.03 4.69 2.45", "H -2.14 4.23 3.76", "C 1.17 -1.23 2.70", "N 0.02 -0.45 2.27", "C -1.17 -1.13 2.79", "H 1.17 -2.23 2.20", "H 2.11 -0.75 2.45", "H 1.14 -1.43 3.78", "H -2.09 -0.62 2.52", "H -1.12 -1.21 3.89", "H -1.24 -2.16 2.38", "C 3.09 2.09 2.70", "N 1.83 2.70 2.27", "C 1.83 4.06 2.80", "H 3.14 1.03 2.45", "H 3.25 2.22 3.78", "H 3.95 2.59 2.20", "H 0.93 4.61 2.52", "H 1.93 4.06 3.89", "H 2.69 4.64 2.38", "C 1.03 1.07 5.25", "N -0.08 1.71 4.57", "C -0.99 2.24 5.56", "H 1.75 0.65 4.54", "H 1.58 1.78 5.89", "H 0.70 0.25 5.90", "H -1.85 2.72 5.09", "H -1.37 1.45 6.23", "H -0.50 2.99 6.20"], "nearest_atoms_of_the_slab": ["Re 0.00 0.00 0.00", "Re 1.44 2.49 0.00", "Re -1.43 2.48 0.01", "Re -4.15 2.45 -0.16", "Re -2.75 4.85 -0.16", "Re 4.15 2.45 -0.15", "Re 1.39 -2.33 -0.15", "Re -1.39 -2.34 -0.15", "Re 2.77 4.86 -0.15", "Re 2.78 0.05 -0.17", "Re 0.01 4.87 -0.17", "Re -2.77 0.05 -0.17", "Re -5.50 4.83 -0.14", "Re -1.36 7.22 -0.14", "Re 5.51 0.05 -0.14", "Re -4.13 -2.31 -0.13"]}}, "as_the_other_functionals_relaxed_it": {"rev-vdW-DF2": {"lattice_longer_by_percent": 0.5, "bond_from_its_N_to_Re_ang": 2.32}, "vdW-DF2": {"lattice_longer_by_percent": 3.0, "bond_from_its_N_to_Re_ang": 2.47}}, "orbital_levels_from_the_vacuum_eV": {"about": "An empty level within 1.2 eV of the vacuum is left out.", "r²SCAN+rVV10": {"free_adsorbate": {"highest_filled": -4.74}}}, "runs_below": "They are those on the slab with its adsorbate, and any that ran out of memory. The references' had like inputs, and are left out with their warnings. The first steps were stopped after six on purpose, which the DFT code can call a failure.", "run_times": ["run in the DFT code that needed more memory, 2 runs: 73 to 1,084 s each on 8 vCPUs (AMD EPYC, Intel Xeon).", "relaxations with a learned potential, and not DFT (101 atoms): 42 s on one shared H100.", "search for poses with the learned potential PET-MAD-S 1.6.0 and D3 (101 atoms): 1,661 s on 16 vCPUs (Intel Xeon).", "r²SCAN+rVV10 first steps from several poses in the DFT code, 2 runs (101 atoms): 297 to 3,560 s each on 8 vCPUs (AMD EPYC, Intel Xeon).", "r²SCAN+rVV10 relaxation, 2 runs (101 atoms): 433 to 606 s each on 8 vCPUs (AMD EPYC).", "r²SCAN+rVV10 single point, 3 runs (101 atoms): 215 to 795 s each on 16 vCPUs (AMD EPYC, Intel Xeon).", "rev-vdW-DF2 relaxation (101 atoms): 291 s on 8 vCPUs (Intel Xeon).", "rev-vdW-DF2 single point (101 atoms): 157 s on 16 vCPUs (Intel Xeon).", "vdW-DF2 relaxation (101 atoms): 395 s on 8 vCPUs (Intel Xeon).", "vdW-DF2 single point (101 atoms): 82 s on 16 vCPUs (AMD EPYC)."]}